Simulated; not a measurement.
{"formula": "RhPt5Zn6", "space_group": "P2/m", "property": "electric field gradients and quadrupole couplings", "method": {"name": "r²SCAN", "program": "dft", "known_error": "These runs use's own PAW data, which differ from the ground state's."}, "notes": ["The gradients are for atoms at rest. Vzz is the tensor's principal value of largest size. A coupling is the size of eQVzz/h, for the isotope's tabulated quadrupole moment Q (Stone, IAEA, INDC(NDS)-0833, 2021). A site's number counts its element's sites in the structure's order.", "Spin–orbit coupling is left out, which can move the gradients at and beside Pt. In our tests it moved some heavy elements' by next to nothing, and Bi's in Bi₂Se₃ by over half."], "caution": "Some of these results are doubtful; see the notes after them.", "values": {"sites": {"Rh": {"Vzz_1e21_V_per_m2": 6.43, "asymmetry": 0.14}, "Pt1": {"Vzz_1e21_V_per_m2": 18.0, "asymmetry": 0.49, "Vzz_axis": "at 51° to its shortest bond (to Zn)"}, "Pt2": {"Vzz_1e21_V_per_m2": 15.1, "asymmetry": 0.35, "Vzz_axis": "at 50° to its shortest bond (to Zn)"}, "Pt3": {"Vzz_1e21_V_per_m2": 15.3, "asymmetry": 0.04, "Vzz_axis": "at 51° to its shortest bond (to Zn)"}, "Zn1": {"Vzz_1e21_V_per_m2": -1.61, "asymmetry": 0.02, "isotope": "67Zn", "quadrupole_coupling_size_MHz": 4.75, "highest_NQR_line_MHz": 1.43}, "Zn2": {"Vzz_1e21_V_per_m2": -1.72, "asymmetry": 0.15, "isotope": "67Zn", "quadrupole_coupling_size_MHz": 5.07, "highest_NQR_line_MHz": 1.51}}}, "structure": {"cell": {"a": 4.427, "b": 5.775, "c": 6.679, "beta": 100.59}, "sites": [["Rh", "1a", 0, 0, 0], ["Pt", "1b", 0, 0.5, 0], ["Pt", "2m", 0.335, 0, 0.6675], ["Pt", "2n", 0.3322, 0.5, 0.665], ["Zn", "2j", 0.5, 0.2468, 0], ["Zn", "4o", 0.1645, 0.2473, 0.3298]], "relaxed_in": "r²SCAN", "starting_structure": "a calculated one from the Alexandria database"}, "ground_state": {"method": "r²SCAN", "program": "dft", "energy_above_hull_meV_per_atom": 14, "magnetic_order": "none"}, "notes_on_the_results": {"notes": ["By Löwdin's projections in the DFT code, Pt1's d orbitals hold 9.33 electrons, and dxy + dx²−y² − (dxz + dyz)/2 − dz² is −0.06, with z along the axis of Vzz; Pt2's d orbitals hold 9.32 electrons, and dxy + dx²−y² − (dxz + dyz)/2 − dz² is −0.05, with z along the axis of Vzz; Pt3's d orbitals hold 9.32 electrons, and dxy + dx²−y² − (dxz + dyz)/2 − dz² is −0.07, with z along the axis of Vzz. These counts move charge from anions to cations, so they compare only between sites with like neighbours, and to about 0.03 electron. A positive imbalance makes Vzz more positive, but uneven p orbitals, which aren't counted, often outweigh it.", "The gradient at Pt1, Pt2 and Pt3 is what is left of large parts that cancel.", "At Rh, Zn1 and Zn2, a coarser mesh of k-points may change the gradient by up to a quarter, or by 0.04 × 10²¹ V/m² where it is small.", "We haven't compared a gradient at Pt1, Pt2 and Pt3 with measurement, so the known error doesn't cover it."]}, "run_times": {"this_property": ["r²SCAN single point with electric field gradients (12 atoms, 1,152 k-points): 23 s on 16 vCPUs (Intel Xeon).", "r²SCAN single point with electric field gradients on a coarser k-mesh as a check (12 atoms, 528 k-points): 58 s on 4 vCPUs (Intel Xeon).", "r²SCAN single point (12 atoms, 528 k-points): 22 s on 16 vCPUs (AMD EPYC).", "Together these used 16 vCPU-minutes."]}}